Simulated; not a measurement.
{"formula": "Mg3TeSe2", "space_group": "Cc", "property": "Seebeck coefficient against doping and temperature", "of": {"carriers": "electrons"}, "method": {"name": "Boltzmann equation at a constant relaxation time, on HSE06's bands with spin–orbit coupling, as our own script fitted them to its levels and r²SCAN's", "program": "The DFT code and BoltzTraP2 26.3.1"}, "notes": ["BoltzTraP2 interpolated the bands from 175 k-points that symmetry leaves distinct, and misses further points near the edges by about 1 meV.", "Each mass is that of one parabolic band with as many electrons and the same conductivity or Seebeck coefficient.", "The values without an axis are for grains of all orientations side by side. In so low a symmetry the axes are the conductivity's principal ones, which are found anew at each doping and temperature.", "While one sign of carrier conducts, the coefficient depends on how the relaxation time changes with energy, and not on its length. The second set of values has scattering in proportion to the density of states, which in doped crystals missed measurements by more, nearly always falling short, and sometimes had the wrong sign.", "Doping only moves the Fermi level in the static crystal's bands, which is crude at 10²¹ per cm³. Phonon drag and polarons are left out, and whether the crystal can be so doped or so heated isn't calculated.", "The remaining notes are on the crystal's structure and ground state.", "The gap in r²SCAN+rVV10 is typically 20 to 30% too narrow, by our tests.", "With spin–orbit coupling a gap in r²SCAN+rVV10 is usually too narrow, so it needn't be nearer the real one than the gap without."], "caution": "Some of these results are doubtful; see the notes after them.", "values": {"net_doping_per_cm3": [1e+18, 1e+19, 1e+20, 1e+21], "seebeck_coefficient_microvolt_per_K": {"300 K": [-288, -116, -32, null], "600 K": [-378, -191, -75, null], "900 K": [-440, -250, -119, null]}, "seebeck_coefficient_with_scattering_by_density_of_states_microvolt_per_K": {"300 K": [-239, -81, -6, null], "600 K": [-326, -143, -12, null], "900 K": [-376, -185, -29, null]}, "seebeck_coefficient_by_axis_microvolt_per_K": {"best conducting": {"300 K": [-288, -116, -32, null], "600 K": [-378, -191, -75, null], "900 K": [-441, -250, -121, null]}, "second": {"300 K": [-287, -116, -33, null], "600 K": [-378, -191, -76, null], "900 K": [-440, -250, -119, null]}, "third": {"300 K": [-288, -116, -32, null], "600 K": [-378, -191, -73, null], "900 K": [-440, -249, -117, null]}}, "conductivity_over_relaxation_time_1e18_per_ohm_m_s": {"300 K": [0.14, 1.3, 11, null], "600 K": [0.13, 1.3, 11, null], "900 K": [0.12, 1.2, 11, null]}, "conductivity_over_relaxation_time_by_axis_1e18_per_ohm_m_s": {"best conducting": {"300 K": [0.14, 1.3, 11, null], "600 K": [0.13, 1.3, 11, null], "900 K": [0.13, 1.2, 11, null]}, "second": {"300 K": [0.14, 1.3, 11, null], "600 K": [0.13, 1.3, 11, null], "900 K": [0.12, 1.2, 11, null]}, "third": {"300 K": [0.14, 1.3, 11, null], "600 K": [0.13, 1.3, 11, null], "900 K": [0.12, 1.2, 10, null]}}, "fermi_level_above_the_conduction_band_bottom_eV": {"300 K": [-0.02, 0.08, 0.35, null], "600 K": [-0.1, 0.05, 0.33, null], "900 K": [-0.2, 0.0, 0.3, null]}, "conductivity_mass_in_electron_masses": {"300 K": [0.21, 0.21, 0.25, null], "600 K": [0.22, 0.22, 0.26, null], "900 K": [0.23, 0.23, 0.27, null]}, "seebeck_mass_in_electron_masses": {"300 K": [0.2, 0.2, 0.23, null], "600 K": [0.2, 0.21, 0.28, null], "900 K": [0.22, 0.23, 0.32, null]}, "highest_power_factor_over_relaxation_time_1e10_W_per_m_K2_s": {"300 K": 3.6, "600 K": 13, "900 K": 26}, "doping_at_that_power_factor_per_cm3": {"300 K": 2e+20, "600 K": 3e+20, "900 K": 3e+20}, "seebeck_coefficient_at_that_power_factor_microvolt_per_K": {"300 K": -40, "600 K": -74, "900 K": -99}, "with_a_coefficient_of_at_least_100_microvolt_per_K": {"highest_power_factor_over_relaxation_time_1e10_W_per_m_K2_s": {"300 K": 1.8, "600 K": 5.1, "900 K": 25}, "doping_at_that_power_factor_per_cm3": {"300 K": 8e+18, "600 K": 3e+19, "900 K": 3e+20}, "seebeck_coefficient_at_that_power_factor_microvolt_per_K": {"300 K": -131, "600 K": -126, "900 K": -101}}, "gap_of_these_bands_eV": 3.09}, "structure": {"cell": {"a": 7.461, "b": 12.939, "c": 7.452, "beta": 109.3}, "sites": [["Mg", "4a", 0, 0.0824, 0], ["Mg", "4a", 0.0262, 0.239, 0.5018], ["Mg", "4a", 0.031, 0.4057, 0.0222], ["Te", "4a", 0.3934, 0.086, 0.1308], ["Se", "4a", 0.3928, 0.2544, 0.6339], ["Se", "4a", 0.3947, 0.4175, 0.1332]], "relaxed_in": "r²SCAN+rVV10", "starting_structure": "a calculated one from the Alexandria database"}, "ground_state": {"method": "r²SCAN+rVV10", "program": "dft", "energy_above_hull_meV_per_atom": 27, "magnetic_order": "none"}, "notes_on_the_results": {"notes": ["The bands are r²SCAN's, corrected by a fit to HSE06's own levels at 38 k-points. Near the edges the fit misses a point that is left out of it by about 4 meV, on average.", "The bands have a gap of 3.09 eV, against a gap of 2.88 eV in r²SCAN with spin–orbit coupling.", "Within 0.3 eV of their bottom, the conduction bands have minima at Γ (one valley).", "A null Seebeck coefficient at one doping is where the Fermi level would lie over 0.5 eV beyond the gap, which wasn't calculated.", "The highest power factor is sought among the dopings of 10¹⁷ to 10²¹ per cm³ that give the coefficient the carriers' own sign, and leave the Fermi level within 0.5 eV of the gap. At 300, 600 and 900 K it is still rising at one of those limits. At 300, 600 and 900 K its coefficient is under 100 μV/K in size, so the carriers' own conduction of heat would leave a poor thermoelectric."], "on_the_method": {"known_error": "In our only tests with gaps over 1 eV in r²SCAN, on three oxides and TiCoSb, whose gaps reach 2.2 eV, it fell short of all 14 measured coefficients, typically by a third."}}, "run_times": {"this_property": ["r²SCAN single point, 2 runs (12 atoms): 14 s (3×3×3 k-mesh) and 37 s (5×5×5 k-mesh) on 4 vCPUs (AMD EPYC).", "r²SCAN single point with band energies (12 atoms, 3×3×3 k-mesh, bands at 77 k-points): 17 s on 16 vCPUs (AMD EPYC).", "r²SCAN single point with band energies (12 atoms, 3×3×3 k-mesh, bands at 10 k-points): 19 s on 4 vCPUs (AMD EPYC).", "r²SCAN+SOC single point with band energies, 5 runs (12 atoms, 3×3×3 k-mesh): from 23 s (bands at 8 k-points) to 64 s (bands at 59 k-points) on 16 vCPUs (AMD EPYC), summing to 3.5 min.", "Gaussian-process model of a hybrid's correction to the bands, 3 runs: 2 to 3 s each on 4 vCPUs, summing to 7 s.", "HSE06+SOC single point with band energies, 3 runs (12 atoms, 18 k-points, light settings): from 2.8 min (bands at 9 k-points) to 3.6 min (bands at 12 k-points) on 32 vCPUs (AMD EPYC), summing to 9.4 min.", "BoltzTraP2, band interpolation and Boltzmann transport (12 atoms, 16 bands, 175 irreducible k-points): 6 s on 4 vCPUs (AMD EPYC).", "BoltzTraP2, band interpolation and search for valleys (12 atoms, 16 bands, 175 irreducible k-points): 4 s on 4 vCPUs (AMD EPYC).", "Together these used 6.1 vCPU-hours."]}}